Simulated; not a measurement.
{"formula": "K2SrCr2O8", "space_group": "R-3m", "property": "electric field gradients and quadrupole couplings", "method": {"name": "r²SCAN", "program": "dft", "known_error": "In our tests on 74 crystals, 83 quadrupole couplings of various elements lay typically 10% from the measured ones, and within 25% four times in five, though small ones can be far off."}, "notes": ["The gradients are for atoms at rest. Vzz is the tensor's principal value of largest size. A coupling is the size of eQVzz/h, for the isotope's tabulated quadrupole moment Q (Stone, IAEA, INDC(NDS)-0833, 2021). A site's number counts its element's sites in the structure's order.", "The remaining notes are on the crystal's structure and ground state.", "In a chromate or an alkali metal's vanadate, the gap in r²SCAN can be too wide, as four were by 15 to 23% in our tests."], "structure": {"cell": {"a": 5.641, "c": 21.059}, "sites": [["K", "6c", 0, 0, 0.1986], ["Sr", "3a", 0, 0, 0], ["Cr", "6c", 0, 0, 0.4011], ["O", "6c", 0, 0, 0.3238], ["O", "18h", 0.1591, 0.8409, 0.5735]], "relaxed_in": "r²SCAN", "starting_structure": "a calculated one from the Materials Cloud three-dimensional crystals database, as copied in the data set Massive Atomic Diversity"}, "values": {"sites": {"K": {"Vzz_1e21_V_per_m2": -2.05, "asymmetry": 0.0, "Vzz_axis": "along c (towards a neighbouring O)", "isotope": "39K", "quadrupole_coupling_size_MHz": 2.99, "highest_NQR_line_MHz": 1.5}, "Sr": {"Vzz_1e21_V_per_m2": -11.1, "asymmetry": 0.0, "isotope": "87Sr", "quadrupole_coupling_size_MHz": 82.0, "highest_NQR_line_MHz": 13.7}, "Cr": {"Vzz_1e21_V_per_m2": 0.73, "asymmetry": 0.0, "isotope": "53Cr", "quadrupole_coupling_size_MHz": 2.64, "highest_NQR_line_MHz": 1.32}, "O1": {"Vzz_1e21_V_per_m2": 2.39, "asymmetry": 0.0, "isotope": "17O", "quadrupole_coupling_size_MHz": 1.48, "highest_NQR_line_MHz": 0.444}, "O2": {"Vzz_1e21_V_per_m2": 3.3, "asymmetry": 0.14, "isotope": "17O", "quadrupole_coupling_size_MHz": 2.04, "highest_NQR_line_MHz": 0.611}}}, "ground_state": {"method": "r²SCAN", "program": "dft", "energy_above_hull_meV_per_atom": 0, "magnetic_order": "none"}, "run_times": {"this_property": ["r²SCAN single point with electric field gradients (13 atoms, 196 k-points): 12 s on 4 vCPUs (AMD EPYC)."]}}